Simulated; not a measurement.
{"material": "A free film of polar orthorhombic (Pca2₁) ZrO2 with (111) faces, 5 layers of cations thick, at its crystal's own lattice, with 4 × (O replaced by 2 F) on each face of the cell", "series": ["A free film of polar orthorhombic (Pca2₁) ZrO2 with (111) faces, 5 layers of cations thick, at its crystal's own lattice, with both faces ended alike. What changes is the ending.", "A free film of a compound in the phase polar orthorhombic (Pca2₁) with (111) faces, 5 layers of cations thick, at its crystal's own lattice, with 4 × (O replaced by 2 F) on each face of the cell. What changes is the compound.", "A free film of ZrO2 with faces that come from the fluorite cube's {111}, 5 layers of cations thick, at its crystal's own lattice, with 4 × (O replaced by 2 F) on each face of the cell. What changes is the phase and its face.", "A free film of polar orthorhombic (Pca2₁) ZrO2 with (111) faces, 5 layers of cations thick, at its crystal's own lattice, with n × (O replaced by 2 F) on each face of the cell. What changes is the number n.", "A free film of polar orthorhombic (Pca2₁) ZrO2 with (111) faces, at its crystal's own lattice, with 4 × (O replaced by 2 F) on each face of the cell. What changes is the thickness."], "method": "Plane-wave PAW DFT in VASP 6.6.1, with static nuclei and a 600 eV cutoff, on a neutral periodic film of Zr20O32F16 with 14 Å of vacuum and a dipole correction. It was cut from the crystal's r²SCAN+rVV10 structure (indexed on a cell of 5.273, 5.062 and 5.085 Å at 90.0°, 90.0° and 90.0°), with a face of 7.175 × 7.310 Å at 60.8°. Energies are on a 1×2 k-mesh that is shifted off Γ. Levels are on a 2×2 one with Γ, which can miss a band's edge, and so are HSE06's energies, as differences from r²SCAN+rVV10's. One-shot HSE06 is HSE06's energy and levels on r²SCAN+rVV10's orbitals, without self-consistency. There is no vibrational energy, substrate or electrode. The learned potential PET-MAD, with an electrostatic term of ours, relaxed 3010 arrangements of a face on 4 cuts of the crystal, with the inside held, and then 89 whole films. It also relaxed 20 starts made from the forms that like films take at another thickness or strain, in a smaller cell or in a like compound. This film comes from such a start. With steps from PET-MAD, r²SCAN+rVV10 relaxed 9 structures, and this is the lowest that keeps the phase. The others ended +0.19, +0.27, +0.83, +0.87, +0.89, +0.94, +1.07 and +1.09 eV from it. No larger cell was searched, and no other phase unless this film or a like one fell into it. Every atom was free, with no symmetry. The other functionals' values are single points on that structure and on its crystal's. By our own marks, a film keeps its phase if at most a twentieth of its middle layers' bonds break, as few are new, and as vectors they lie within 0.35 Å of the crystal's on average. A bond that moves by over 1.2 Å counts as broken.", "known_errors": ["We have no measured energy for this sort of ending.", "The crystals' ionisation energies in HSE06, one-shot or self-consistent, against 9 from photoemission on oxides and GaN: 7% off on average (our mark is 10%), and 3 are too large in size; the changes between them are 71% off (mark 50%), and 24 of 27 go the right way. This missed our marks.", "A search with twice the effort, from another seed, found a lower form, by over 0.02 J/m², in 3 of 34 films with an ending or moved ions that keep their phase. The largest gain was 0.09 J/m², or 8% of their mean surface energy.", "The records give the forms so found, but a film with no such start may have missed as much.", "In PBEsol, Quantum ESPRESSO's energies for each area differ from VASP's by 1.1% on average, in 82 of our bare films.", "On average over the 319 of our bare ZrO2 films that had both, one-shot HSE06 differs from self-consistent HSE06 by 0.2% in the energy for each area, +0.05 eV (+0.6%) in the ionisation energy and +0.12 eV (+2.4%) in the gap."], "doubts": ["Some of these results are doubtful; see the notes after them."], "thickness_at_the_crystal's_density_nm": 1.48, "r²SCAN+rVV10_phase": "Of the 53 bonds that its middle has as cut, it has broken 0, and it has made 0 new. As vectors they lie 0.11 Å from the crystal's. The coordination there is 6.6. So it keeps its phase.", "energies": {"about": "The film's energy over that of its crystal and the gases, for the area of its two faces, so it's their mean. The cell takes up 16 HF and gives off 8 H2O, as free molecules at 0 K.", "excess_energy_J_per_m2": {"r²SCAN+rVV10": -1.045, "r²SCAN": -1.216, "PBEsol": -0.968, "LDA": -1.082, "one-shot HSE06": -1.068}, "the_compound's_usual_phase": "monoclinic (P2₁/c)", "the_film's_energy_over_that_phase's_crystal_and_the_gases_meV_per_cation": {"r²SCAN+rVV10": -263.7, "r²SCAN": -297.2, "PBEsol": -224.3, "LDA": -268.9, "one-shot HSE06": -242.5}, "its_own_crystal's_part_of_that_meV_per_cation": {"r²SCAN+rVV10": 34.8, "r²SCAN": 50.0, "PBEsol": 52.3, "LDA": 40.1, "one-shot HSE06": 62.4}, "coverage": "8.74 × (O replaced by 2 F) per nm²", "energy_of_the_change_from_the_bare_film_eV": {"for": "each (O replaced by 2 F)", "r²SCAN+rVV10": -1.881, "r²SCAN": -1.831, "PBEsol": -1.613, "LDA": -1.868, "one-shot HSE06": -1.652, "methods_agree_on_the_sign": "yes"}}, "r²SCAN+rVV10_stress": {"about": "The film's stress beyond its crystal's, as the mean of its two faces. It's positive where a face would shrink, and x is along the cell's first axis.", "excess_stress_N_per_m": {"xx": -0.31, "yy": 0.3, "xy": 0.32}}, "r²SCAN+rVV10_polarisation": {"the_crystal's_bound_charge_by_formal_charges": "0.91 e on each face of the cell (32 μC/cm²), positive on the bottom", "cations'_mean_shift_against_the_anions_along_x_y_and_the_normal_A": {"in_the_crystal": [0.205, -0.115, -0.169], "in_the_film's_middle": [0.206, -0.102, -0.07]}, "about_that_shift": "The film's is the crystal's, plus the mean change in each middle cation's offset from the centre of the 8 anions that are its nearest in the unstrained crystal. ", "that_shift_in_the_middle_along_the_crystal's_as_percent_of_it": 79}, "levels_eV": {"the_top's_vacuum_over_the_bottom's": {"r²SCAN+rVV10": 0.38, "r²SCAN": 0.38, "PBEsol": 0.34, "LDA": 0.35}, "about_the_edges": "Against the vacuum beside each face. The film's own edges are its last filled and first empty levels, wherever in the film they lie. The crystal's edges are those of the bulk, placed by the mean potential at the middle layers' cations, so they leave out surface states and confinement.", "the_film's_own_edges": {"r²SCAN+rVV10": {"top": {"ionisation_energy": 8.65, "electron_affinity": 4.84}, "bottom": {"ionisation_energy": 8.27, "electron_affinity": 4.47}, "gap": 3.81}, "one-shot HSE06": {"top": {"ionisation_energy": 9.42, "electron_affinity": 4.37}, "bottom": {"ionisation_energy": 9.04, "electron_affinity": 3.99}, "gap": 5.05}}, "the_crystal's_edges": {"r²SCAN+rVV10": {"top": {"ionisation_energy": 8.92, "electron_affinity": 4.54}, "bottom": {"ionisation_energy": 8.55, "electron_affinity": 4.16}, "gap": 4.39}, "one-shot HSE06": {"top": {"ionisation_energy": 9.67, "electron_affinity": 4.06}, "bottom": {"ionisation_energy": 9.29, "electron_affinity": 3.69}, "gap": 5.6}}, "change_in_the_crystal's_ionisation_energy_from_the_bare_film_as_the_faces'_mean": {"r²SCAN+rVV10": 1.29, "one-shot HSE06": 1.29, "methods_agree_on_the_sign": "yes"}}, "r²SCAN+rVV10_structure": {"about": "Coordinations are Hoppe's effective ones, with their weighted bond lengths. An anion's charge is Bader's, with its hydrogens'. A face's anions are those down to 1.2 Å under its outer layer of cations.", "space_group_within_0.05_A": "P1", "its_cut_leaves_two_like_faces": false, "the_crystal": {"coordination": 6.8, "bond_A": 2.148, "bader_charge_e": 2.68, "anions": ["4 O on 3 cations at 2.12 Å, -1.33 e", "4 O on 4 cations at 2.19 Å, -1.35 e"]}, "layers_of_cations_from_the_top": {"coordination": [6.3, 6.5, 6.6, 6.6, 6.3], "bond_A": [2.092, 2.134, 2.141, 2.144, 2.099], "bader_charge_e": [2.76, 2.68, 2.68, 2.69, 2.74]}, "spacings_between_them_A": [3.435, 2.992, 2.973, 3.209], "their_changes_from_the_crystal's_percent": [15.8, 0.9, 0.2, 8.2], "each_face's_anions_and_any_foreign_ones_inside": {"top": ["2 F on 1 cation at 1.90 Å, -0.68 e", "5 F on 2 cations at 2.13 Å, -0.75 e", "1 F on 3 cations at 2.30 Å, -0.80 e", "2 O on 3 cations at 2.09 Å, -1.26 e"], "bottom": ["2 F on 1 cation at 1.88 Å, -0.65 e", "3 F on 2 cations at 2.16 Å, -0.75 e", "1 F on 3 cations at 2.27 Å, -0.80 e", "2 O on 3 cations at 2.07 Å, -1.26 e", "2 O on 4 cations at 2.21 Å, -1.34 e"], "inside": ["2 F on 2 cations at 2.19 Å, -0.81 e"]}, "cell_A": [[7.175, 0.0, 0.0], [3.572, 6.378, 0.0], [0.0, 0.0, 32.6]], "fractional_positions": {"F": "0.1703 0.4635 0.7845; 0.0298 0.8378 0.7283; 0.8317 0.5715 0.7232; 0.4299 0.4727 0.7176; 0.2656 0.2307 0.7023; 0.7174 0.9625 0.6837; 0.7926 0.2863 0.6806; 0.1388 0.6195 0.6630; 0.8575 0.0219 0.3362; 0.3011 0.7349 0.3263; 0.7425 0.3996 0.3108; 0.0689 0.0450 0.2728; 0.4429 0.7082 0.2581; 0.8981 0.4962 0.2530; 0.6808 0.2769 0.2385; 0.1190 0.7234 0.2155", "Zr": "0.1154 0.5289 0.7285; 0.9953 0.9813 0.6640; 0.4945 0.5291 0.6576; 0.4444 0.0061 0.6526; 0.6561 0.6697 0.5744; 0.6346 0.1639 0.5721; 0.1249 0.2175 0.5705; 0.1196 0.6981 0.5642; 0.3106 0.3532 0.4822; 0.3011 0.8468 0.4809; 0.7896 0.8989 0.4772; 0.7775 0.3905 0.4737; 0.9792 0.0387 0.3940; 0.9593 0.5325 0.3880; 0.4464 0.5777 0.3862; 0.4416 0.0743 0.3811; 0.6564 0.7274 0.2965; 0.1164 0.2830 0.2961; 0.6141 0.2031 0.2901; 0.1200 0.7237 0.2728", "O": "0.3092 0.8406 0.6791; 0.6526 0.6820 0.6394; 0.1228 0.1475 0.6313; 0.5065 0.2600 0.6310; 0.9192 0.9323 0.6074; 0.3862 0.6338 0.5963; 0.4595 0.9918 0.5882; 0.9733 0.5380 0.5846; 0.7896 0.3291 0.5715; 0.3240 0.3500 0.5490; 0.7748 0.8722 0.5400; 0.1641 0.9500 0.5382; 0.5767 0.6337 0.5135; 0.0461 0.3270 0.5029; 0.6355 0.2259 0.4992; 0.1194 0.6740 0.4977; 0.4525 0.0180 0.4791; 0.9802 0.0391 0.4581; 0.4349 0.5469 0.4484; 0.8168 0.6410 0.4454; 0.2325 0.3172 0.4211; 0.7002 0.0213 0.4126; 0.3047 0.9064 0.4093; 0.7798 0.3619 0.4062; 0.1039 0.7109 0.3920; 0.6317 0.7239 0.3620; 0.0987 0.2211 0.3564; 0.4619 0.3311 0.3532; 0.9811 0.5849 0.3211; 0.4388 0.0415 0.3107; 0.3028 0.3974 0.2724; 0.7840 0.8929 0.2700"}}, "notes_on_the_results": {"doubts": ["By formal charges, the crystal's polarisation and any moved ions leave over 11 μC/cm² on each face. So its energy and stress include those of the field and the changed polarisation throughout it, and aren't its faces' own."]}, "run_times": ["a crystal's r²SCAN+rVV10 relaxation in VASP, with steps from PET-MAD, 2 runs (12 atoms): 274 to 1,361 s each on 16 vCPUs (AMD EPYC).", "a search of the faces with the learned potential PET-MAD, 8 runs (60 to 68 atoms): 288 to 830 s each on 16 vCPUs (AMD EPYC, Intel Xeon).", "a film's r²SCAN+rVV10 relaxation in VASP, with steps from PET-MAD, 12 runs (60 to 68 atoms): 636 to 3,997 s each on 16 vCPUs (AMD EPYC, Intel Xeon).", "relaxations with the learned potential PET-MAD, 7 runs (60 to 68 atoms): 41 to 103 s each on 8 vCPUs (AMD EPYC, Intel Xeon).", "a film's single points in VASP, in r²SCAN+rVV10, r²SCAN, PBEsol and the LDA, with Bader's charges by critic2, 2 runs (60 to 68 atoms): 2,123 to 3,871 s each on 16 vCPUs (AMD EPYC).", "a film's one-shot HSE06 single point in VASP, after one in r²SCAN+rVV10 (68 atoms): 1,241 s on 32 vCPUs (Intel Xeon).", "a crystal's single points in VASP, in r²SCAN+rVV10, r²SCAN, PBEsol and the LDA, with Bader's charges by critic2 (12 atoms): 209 s on 8 vCPUs (Intel Xeon).", "a crystal's one-shot HSE06 single point in VASP, after one in r²SCAN+rVV10, 3 runs (12 atoms): 171 to 297 s each on 8 vCPUs (AMD EPYC).", "a crystal's single points in VASP, in r²SCAN+rVV10, r²SCAN, PBEsol and the LDA, with Bader's charges by critic2, 2 runs (12 atoms): 179 to 240 s each on 16 vCPUs (AMD EPYC).", "a film's one-shot HSE06 single point in VASP, after one in r²SCAN+rVV10 (60 atoms): 1,203 s on 16 vCPUs (AMD EPYC).", "a molecule's r²SCAN+rVV10 relaxation in VASP, and its single points in the other functionals, 2 runs (2 to 3 atoms): 457 to 496 s each on 16 vCPUs (AMD EPYC)."]}